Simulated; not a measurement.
{"formula": "HfTe4Cl6", "space_group": "P-1", "property": "Bader charges", "method": {"name": "r²SCAN+rVV10, with Bader's analysis of the density", "program": "our DFT code", "known_error": "In our tests on over 100 crystals, our DFT code's and VASP's mean charges of an element differed by 0.01 e in the median, and by about 0.3 e at most, in perchlorates, where our DFT code's match a calculation with all the electrons."}, "notes": ["A Bader charge is not an oxidation state: in a salt it's usually smaller, and in an alloy it also counts how the atoms share the space.", "Our own script averages the atoms' charges, and gives any maximum of the density on a bond between two like atoms of a non-metal or metalloid to those atoms.", "The values leave out spin–orbit coupling."], "caution": "The crystal's structure or ground state is in some doubt; see the notes after the results.", "structure": {"cell": {"a": 6.672, "b": 6.707, "c": 8.035, "alpha": 73.62, "beta": 76.56, "gamma": 85.37}, "sites": [["Hf", "1a", 0, 0, 0], ["Te", "2i", 0.2731, 0.681, 0.451], ["Te", "2i", 0.4894, 0.5849, 0.7092], ["Cl", "2i", 0.122, 0.641, 0.1111], ["Cl", "2i", 0.211, 0.0178, 0.7001], ["Cl", "2i", 0.2814, 0.1317, 0.0803]], "relaxed_in": "r²SCAN+rVV10", "starting_structure": "a measured one from the Crystallography Open Database"}, "values": {"mean_charges_e": {"Hf": 2.49, "Te": 0.39, "Cl": -0.67}, "mean_basin_volumes_Å3": {"Hf": 11.4, "Te": 35.0, "Cl": 30.5}}, "ground_state": {"method": "r²SCAN+rVV10", "program": "our DFT code", "energy_above_hull_meV_per_atom": 6, "magnetic_order": "none"}, "notes_on_the_results": {"notes": ["The remaining notes are on the crystal's structure and ground state.", "In our tests on crystals of molecules, so narrow a gap in r²SCAN+rVV10 was typically 25 to 40% narrower than HSE06's."]}, "run_times": {"this_property": ["Our DFT code, r²SCAN+rVV10 single point with Bader charges (11 atoms, 120 k-points): 22 s on 16 vCPUs (Intel Xeon)."]}}